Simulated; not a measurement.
{"formula": "BP", "crystal": "BP", "space_group": "F-43m", "property": "how much a point defect lowers the lattice thermal conductivity", "of": {"defect": "Cr on B's site", "site": "4a (0, 0, 0)", "charge": 1, "unpaired_electrons": 2, "guest's_distance_from_that_site_in_r²SCAN_Å": 0.0, "masses_amu": {"Cr": 52.0, "B": 10.8}, "1e20_per_cm3_as_percent_of_the_atoms": 0.12}, "series": ["Defects on B's site in BP, at a charge of +1, as scatterers of heat", "Cr on B's site in BP, at each charge, as a scatterer of heat", "Cr on B's site in different crystals, at a charge of +1, as a scatterer of heat"], "method": {"programs": "VASP 6.6.1 for the forces, phono3py 4.13 for three-phonon scattering and the Boltzmann equation, FourPhonon 1.3 for four-phonon scattering, and our own scripts for the sum over the three lowest branches, isotope scattering (by Tamura's formula), relaxations, force constants and T-matrix", "steps": ["The defect's spin and starting structure were taken from a separate search of ours in VASP, among several structures. By that search's energies in r²SCAN, set against HSE06's band edges, this is its stable charge for Fermi levels from 0 to 1.03 eV above the valence-band top, in a gap of 1.96 eV.", "It was relaxed in r²SCAN in supercells of 64 and 216 sites, and from r²SCAN's structure in HSE06 and in PBEsol in 64, each at that method's own lattice constants, in a uniform background charge, with its spin held. Since one k-point can distort a defect in the small supercell, r²SCAN relaxed it there with 4 symmetric ones, and the force that one alone then leaves was taken out of the other two methods' relaxations. Its distances and stretching constants are given for the large supercell in r²SCAN, and for the small one in the other two. ", "In each of those, force constants were calculated for the guest and its first neighbours, and for any far-moved or spin-bearing atoms and their neighbours, by moves of ±0.02 Å, with symmetry used for equivalent atoms. In r²SCAN's small supercell that was done for the nearest 17 atoms, out to about the second neighbours, and every method takes the outer ones' part from there. HSE06 and PBEsol take the change from the small supercell to the large one from r²SCAN. Further out, to about 9 Å, the change in the force constants comes from the defect's strain and the pure crystal's third-order constants.", "Each phonon's rate of scattering is the T-matrix's, which holds to all orders for one defect in an endless crystal (after Mingo and others, 2010). It's averaged over the defect's orientations, multiplied by the concentration, and added to the phonon's other rates. A rate that is given for a frequency is a weighted mean over the phonons within about 12% of it, each scaled to it as the fourth power (or within about 20% and as the square, for the pure crystal's). So near a sharp resonance it can be far from the rate at that very frequency. Mass and bonds interfere, so their separate parts don't add up to the whole. A resonance here is a frequency at which one scattering channel's phase shift rises through an odd multiple of π/2, where that channel scatters as strongly as it can. It may be sharp or very broad, and is counted only if the shift goes on by at least 0.1π before it falls back. The shifts are found with the crystal's spectrum smoothed over about 0.2% of its highest frequency, so a resonance that needs a sharper feature of that spectrum, such as a flat band's edge, isn't counted. In 200 tests on coarser grids of frequencies and wavevectors, 96% gave the same result within 3%. In the others the lowest resonance moved by up to 60%, or was found on only one grid.", "The pure crystal was relaxed in each method, at 0 K and with no thermal expansion. HSE06's was relaxed in r²SCAN with the hybrid's change in the forces and stress added, as found in a supercell of 64 atoms.", "Its harmonic force constants come from moving each atom by ±0.02 Å, in r²SCAN in a supercell of 216 atoms. HSE06's and PBEsol's are those, plus the method's own difference from r²SCAN in 64 atoms. Each supercell has one k-point, away from Γ, and a cutoff of 420 eV. The dipoles' long-range part has VASP's Born charges in PBEsol, and the electronic permittivity in r²SCAN from our DFT code.", "Its third- and fourth-order constants were fitted to the forces in small, randomly shaken supercells, in r²SCAN and in PBEsol. HSE06 has no fit of its own. It takes r²SCAN's, with the third order multiplied by 1.04, the ratio of the two methods' cubic forces in one shaken supercell.", "The conductivity is the lattice's alone, with three-phonon, four-phonon and natural isotope scattering, and is a mean over directions unless one is named. Relaxation times were summed over a mesh of 29,791 wavevectors, except in the three lowest branches, which our own script summed over 6,000 distinct ones that crowd towards Γ. There the three- and four-phonon rates are interpolated, with the three-phonon ones near Γ calculated on meshes two and four times as fine. For longer waves than were calculated, both are taken to fall as the square of the frequency. What the full solution of the Boltzmann equation adds to the relaxation times' result was taken from a mesh of 9,261 wavevectors, and the tunnelling between branches was added."], "known_error": "This method missed our pass mark against measurements at 300 K. For 11 impurities that give few free carriers, r²SCAN's added thermal resistivity is typically off by a factor of 1.6, either way, where the mark was 1.5. The worst three are off by 2.5 to 3, and the conductivity itself typically by 22%. Of 21 pairs of their samples that differ clearly, 15 are in the right order. A twelfth impurity gave no result. It's much worse for dopants that give free carriers. For five in Si, 3C-SiC and GaN, the measured added resistivity is typically four times r²SCAN's, and can be far more, probably because the carriers' own scattering is left out. So these values aren't those of a crystal with that many free carriers. The change in the force constants is cut off beyond the nearest atoms, in every method alike. Against r²SCAN's own forces for a frozen sound wave, on ten dopants, that put the bonds' part of the scattering off by about 10% in the middle of the acoustic band, and by a typical factor of 1.5 (2.7 at worst) at the lowest frequencies tested, either way. Against published calculations of 12 defects, r²SCAN's added resistivity is within 40% for nine. For three shallow dopants it's about two to four times smaller than theirs, which we haven't explained."}, "results": {"r²SCAN": {"mean_conductivity_at_300_K_without_free_carriers_W_per_m_K": {"pure": 452, "1e17 per cm³": 446, "1e18 per cm³": 413, "1e19 per cm³": 301, "1e20 per cm³": 141, "1e21 per cm³": 50.9}, "defects_per_cm3_that_lower_it_by": {"a tenth": 1.3e+18, "half": 2.8e+19}, "with_1e20_defects_per_cm3": {"fall_at_300_K_percent": 69, "added_thermal_resistivity_at_300_K_m_K_per_kW": 4.9, "conductivity_at_300_K_with_part_of_the_scattering_W_per_m_K": {"the change of mass alone": 201, "the change of the bonds alone": 172}, "other_conductivities_W_per_m_K": {"at 200 K": {"pure": 903, "with_defects": 226}, "at 400 K": {"pure": 297, "with_defects": 108}, "at 600 K": {"pure": 177, "with_defects": 77.6}, "with boundaries that limit free paths to 20 nm, at 300 K": {"pure": 34.1, "with_defects": 25.4}, "with boundaries that limit free paths to 100 nm, at 300 K": {"pure": 105, "with_defects": 52.8}, "with boundaries that limit free paths to 1000 nm, at 300 K": {"pure": 272, "with_defects": 84.2}}, "below_which_half_of_the_heat_is_carried_by_relaxation_times_at_300_K": {"frequency_THz": {"pure": 5.7}, "free_path_nm": {"pure": 540}}, "mean_scattering_rates_of_phonons_at_300_K_per_ns": {"1.5 THz": {"by_the_defects": 0.22, "by_their_mass_alone": 0.065, "by_their_bonds_alone": 0.14, "in_the_pure_crystal": 2.3}, "2 THz": {"by_the_defects": 0.81, "by_their_mass_alone": 0.22, "by_their_bonds_alone": 0.45, "in_the_pure_crystal": 4.8}, "3 THz": {"by_the_defects": 8.5, "by_their_mass_alone": 1.4, "by_their_bonds_alone": 2.7, "in_the_pure_crystal": 7.2}, "4 THz": {"by_the_defects": 400, "by_their_mass_alone": 6.8, "by_their_bonds_alone": 12, "in_the_pure_crystal": 6.8}, "6 THz": {"by_the_defects": 97, "by_their_mass_alone": 130, "by_their_bonds_alone": 250, "in_the_pure_crystal": 15}, "8 THz": {"by_the_defects": 160, "by_their_mass_alone": 82, "by_their_bonds_alone": 160, "in_the_pure_crystal": 36}}}, "lowest_resonance": {"frequency_THz": 4.2}, "the_guest's_neighbours": [{"to": "4 P", "distance_Å": 2.2, "stretching_constant_eV_per_Å2": 14.4}], "B's_neighbours_in_the_pure_crystal": [{"to": "4 P", "distance_Å": 1.96, "stretching_constant_eV_per_Å2": 9.3}], "principal_stiffnesses_against_moving_that_atom_alone_eV_per_Å2": {"Cr": [19.6, 19.6, 19.6], "B in the pure crystal": [19.9, 19.9, 19.9]}}, "HSE06": {"mean_conductivity_at_300_K_without_free_carriers_W_per_m_K": {"pure": 513, "1e17 per cm³": 507, "1e18 per cm³": 470, "1e19 per cm³": 335, "1e20 per cm³": 148, "1e21 per cm³": 51.9}, "defects_per_cm3_that_lower_it_by": {"a tenth": 1.3e+18, "half": 2.5e+19}, "with_1e20_defects_per_cm3": {"fall_at_300_K_percent": 71, "added_thermal_resistivity_at_300_K_m_K_per_kW": 4.8, "conductivity_at_300_K_with_part_of_the_scattering_W_per_m_K": {"the change of mass alone": 219, "the change of the bonds alone": 173}, "other_conductivities_W_per_m_K": {"at 200 K": {"pure": 1010, "with_defects": 232}, "at 400 K": {"pure": 339, "with_defects": 115}, "at 600 K": {"pure": 202, "with_defects": 84.0}, "with boundaries that limit free paths to 20 nm, at 300 K": {"pure": 35.3, "with_defects": 26.1}, "with boundaries that limit free paths to 100 nm, at 300 K": {"pure": 112, "with_defects": 54.9}, "with boundaries that limit free paths to 1000 nm, at 300 K": {"pure": 305, "with_defects": 87.3}}, "below_which_half_of_the_heat_is_carried_by_relaxation_times_at_300_K": {"frequency_THz": {"pure": 5.9}, "free_path_nm": {"pure": 550}}, "mean_scattering_rates_of_phonons_at_300_K_per_ns": {"1.5 THz": {"by_the_defects": 0.26, "by_their_mass_alone": 0.063, "by_their_bonds_alone": 0.17, "in_the_pure_crystal": 2.2}, "2 THz": {"by_the_defects": 1.0, "by_their_mass_alone": 0.22, "by_their_bonds_alone": 0.58, "in_the_pure_crystal": 4.2}, "3 THz": {"by_the_defects": 16, "by_their_mass_alone": 1.4, "by_their_bonds_alone": 3.6, "in_the_pure_crystal": 6.2}, "4 THz": {"by_the_defects": 480, "by_their_mass_alone": 6.6, "by_their_bonds_alone": 20, "in_the_pure_crystal": 6.6}, "6 THz": {"by_the_defects": 99, "by_their_mass_alone": 120, "by_their_bonds_alone": 160, "in_the_pure_crystal": 12}, "8 THz": {"by_the_defects": 160, "by_their_mass_alone": 81, "by_their_bonds_alone": 160, "in_the_pure_crystal": 32}}}, "lowest_resonance": {"frequency_THz": 3.8}, "the_guest's_neighbours": [{"to": "4 P", "distance_Å": 2.2, "stretching_constant_eV_per_Å2": 14.8}], "B's_neighbours_in_the_pure_crystal": [{"to": "4 P", "distance_Å": 1.96, "stretching_constant_eV_per_Å2": 10.1}], "principal_stiffnesses_against_moving_that_atom_alone_eV_per_Å2": {"Cr": [18.9, 18.9, 18.9], "B in the pure crystal": [21.0, 21.0, 21.0]}}, "PBEsol": {"mean_conductivity_at_300_K_without_free_carriers_W_per_m_K": {"pure": 475, "1e17 per cm³": 469, "1e18 per cm³": 433, "1e19 per cm³": 308, "1e20 per cm³": 140, "1e21 per cm³": 50.6}, "defects_per_cm3_that_lower_it_by": {"a tenth": 1.2e+18, "half": 2.5e+19}, "with_1e20_defects_per_cm3": {"fall_at_300_K_percent": 71, "added_thermal_resistivity_at_300_K_m_K_per_kW": 5.1, "conductivity_at_300_K_with_part_of_the_scattering_W_per_m_K": {"the change of mass alone": 206, "the change of the bonds alone": 167}, "other_conductivities_W_per_m_K": {"at 200 K": {"pure": 938, "with_defects": 223}, "at 400 K": {"pure": 314, "with_defects": 107}, "at 600 K": {"pure": 187, "with_defects": 77.5}, "with boundaries that limit free paths to 20 nm, at 300 K": {"pure": 33.5, "with_defects": 24.9}, "with boundaries that limit free paths to 100 nm, at 300 K": {"pure": 104, "with_defects": 51.7}, "with boundaries that limit free paths to 1000 nm, at 300 K": {"pure": 280, "with_defects": 82.2}}, "below_which_half_of_the_heat_is_carried_by_relaxation_times_at_300_K": {"frequency_THz": {"pure": 5.5}, "free_path_nm": {"pure": 600}}, "mean_scattering_rates_of_phonons_at_300_K_per_ns": {"1.5 THz": {"by_the_defects": 0.28, "by_their_mass_alone": 0.072, "by_their_bonds_alone": 0.18, "in_the_pure_crystal": 2.5}, "2 THz": {"by_the_defects": 1.1, "by_their_mass_alone": 0.25, "by_their_bonds_alone": 0.6, "in_the_pure_crystal": 4.5}, "3 THz": {"by_the_defects": 17, "by_their_mass_alone": 1.7, "by_their_bonds_alone": 3.8, "in_the_pure_crystal": 5.9}, "4 THz": {"by_the_defects": 420, "by_their_mass_alone": 8.3, "by_their_bonds_alone": 21, "in_the_pure_crystal": 6.4}, "6 THz": {"by_the_defects": 130, "by_their_mass_alone": 130, "by_their_bonds_alone": 170, "in_the_pure_crystal": 13}, "8 THz": {"by_the_defects": 150, "by_their_mass_alone": 69, "by_their_bonds_alone": 150, "in_the_pure_crystal": 41}}}, "lowest_resonance": {"frequency_THz": 3.8}, "the_guest's_neighbours": [{"to": "4 P", "distance_Å": 2.18, "stretching_constant_eV_per_Å2": 14.3}], "B's_neighbours_in_the_pure_crystal": [{"to": "4 P", "distance_Å": 1.96, "stretching_constant_eV_per_Å2": 9.5}], "principal_stiffnesses_against_moving_that_atom_alone_eV_per_Å2": {"Cr": [18.8, 18.8, 18.8], "B in the pure crystal": [19.6, 19.6, 19.6]}}}, "agreement": "At 300 K, 1e20 of these defects per cm³ lower the mean conductivity by 69% in r²SCAN, 71% in HSE06 and 71% in PBEsol. So the methods agree closely on the added resistivity, whose largest value is 1.05 times the smallest. Beside that of the B that it replaces, the guest's mean stiffness is 2% lower in r²SCAN, 10% lower in HSE06 and 4% lower in PBEsol. In every method the changes of mass and of the bonds scatter about equally. The lowest resonance is at 4.2 THz in r²SCAN, 3.8 THz in HSE06 and 3.8 THz in PBEsol.", "structure": {"host": {"cell_in_Å": {"r²SCAN": {"a": 4.532}, "HSE06": {"a": 4.516}, "PBEsol": {"a": 4.521}}, "sites_in_r²SCAN": [["B", "4a", 0.0, 0.0, 0.0], ["P", "4c", 0.25, 0.25, 0.25]], "starting_structure": "a measured one from the Crystallography Open Database"}, "the_guest's_place_in_r²SCAN_as_fractions_of_the_cell": [0.0, 0.0, 0.0], "nearby_atoms_in_r²SCAN_in_Å_from_the_guest_with_x_along_a_and_y_in_the_plane_of_a_and_b": [["Cr", 0.0, 0.0, 0.0], ["P", 1.27, 1.27, 1.27], ["P", -1.27, -1.27, 1.27], ["P", -1.27, 1.27, -1.27], ["P", 1.27, -1.27, -1.27], ["B", 2.31, 2.31, -0.01], ["B", -2.31, -2.31, -0.01], ["B", -2.31, -0.01, -2.31], ["B", 0.01, 2.31, -2.31], ["B", 2.31, -0.01, 2.31], ["B", 0.01, -2.31, 2.31], ["B", 2.31, -2.31, 0.01], ["B", -0.01, -2.31, -2.31], ["B", 2.31, 0.01, -2.31], ["B", -2.31, 2.31, 0.01], ["B", -2.31, 0.01, 2.31], ["B", -0.01, 2.31, 2.31]]}, "notes": {"on all the methods": ["These values are for this defect alone, spread at random, with no clusters or precipitates. The higher concentrations may be far more than the crystal can dissolve.", "A charged defect comes with free carriers or with other defects that balance its charge, and their own scattering is left out, as is any heat that carriers conduct. For a shallow dopant, the free carriers can scatter more than the dopant does.", "Scattering by the defect's spin, or by its hopping between equivalent distortions, is left out.", "Spin–orbit coupling is left out.", "In r²SCAN, the added resistivity at 1e20 per cm³ changes by 0.29% without the finest mesh of wavevectors, by relaxation times, and by 2.2% if the second neighbours' own force constants come from the strain alone.", "In the small supercell, one k-point leaves a force of up to 0.28 eV/Å in r²SCAN on the structure that was relaxed with several. So the defect feels its periodic images strongly there, and the other methods' differences from r²SCAN are less sure.", "The pure crystal's own force constants and scattering rates were calculated once beforehand, in 77 core-hours, which the runs below leave out.", "VASP prints its BRMIX warning once in a charged cell's first, rough run, since that starts from neutral atoms' density. That one is harmless."], "on r²SCAN": ["Left free, it lost some of the symmetry of r²SCAN's structure in the small supercell, but gained only 2 meV by that. The single k-point lacks that symmetry too and is the likely cause, so it was relaxed again with the symmetry held, and that is the structure used."]}, "run_times": ["r²SCAN relaxation in VASP, 3 runs (64 to 216 atoms): 540 to 1,181 s each on 32 vCPUs (AMD EPYC).", "r²SCAN relaxation in VASP (64 atoms): 108 s on 16 vCPUs (AMD EPYC).", "r²SCAN force constants in VASP (64 atoms): 824 s on 16 vCPUs (AMD EPYC).", "the change in the force constants, and the supercell's stability, 4 runs: 2 s each on 4 vCPUs (AMD EPYC, Intel Xeon).", "r²SCAN force constants in VASP, 2 runs (216 atoms): 1,102 to 1,835 s each on 32 vCPUs (AMD EPYC, Intel Xeon).", "the change in the force constants, matched between the supercells, 3 runs: 1 to 2 s each on 4 vCPUs (Intel Xeon).", "the T-matrix, and the Boltzmann equation in phono3py, 3 runs: 306 to 351 s each on 16 vCPUs (AMD EPYC, Intel Xeon).", "the scattering's phase shifts, for any resonances, 3 runs: 61 to 116 s each on 16 vCPUs (AMD EPYC, Intel Xeon).", "HSE06 relaxation in VASP (64 atoms): 475 s on 16 vCPUs (AMD EPYC).", "HSE06 single point, with the orbitals' phases, in VASP (64 atoms): 239 s on 16 vCPUs (Intel Xeon).", "HSE06 force constants in VASP (64 atoms): 1,284 s on 16 vCPUs (Intel Xeon).", "PBEsol relaxation in VASP (64 atoms): 93 s on 16 vCPUs (Intel Xeon).", "PBEsol force constants in VASP (64 atoms): 264 s on 16 vCPUs (Intel Xeon)."]}